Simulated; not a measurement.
{"material": "amorphous Ge₂₈Sb₁₄Te₃₄Se₂₄", "nominal_atomic_percent": {"Ge": 28.0, "Sb": 14.0, "Se": 24.0, "Te": 34.0}, "how_its_cells_were_made": "A learned potential (a NEP) cooled 6 melts of about 100 atoms (starting temperature 1200 K) at 0.7 K/ps, under 0.3 GPa, and another, PET-MAD, annealed them. VASP, in r²SCAN+rVV10 without spin, then relaxed each glass's atoms and volume at 0 K. The melts were cooled under a load, which was chosen to bring six trial glasses near their measured densities. So fast a quench leaves more disorder than a real glass has, and the composition may really crystallise or unmix.", "cell": "Number 3 of 6. One cell's values scatter about the glass's.", "atoms_in_the_cell": {"Ge": 28, "Sb": 14, "Se": 24, "Te": 34}, "structure": {"method": "A learned potential's quench, last relaxed in r²SCAN+rVV10 by our DFT code.", "cubic_cell_side_angstrom": 14.784, "positions_angstrom": {"Ge": [[7.82, 14.44, 12.64], [10.75, 7.18, 14.35], [3.5, 5.96, 7.2], [12.97, 8.85, 2.68], [2.24, 3.6, 13.4], [2.92, 9.05, 0.09], [11.4, 13.75, 11.05], [11.54, 3.09, 14.42], [7.62, 13.09, 5.22], [14.77, 12.35, 3.33], [11.65, 8.41, 6.35], [6.54, 10.54, 11.76], [0.04, 13.27, 10.89], [4.46, 5.36, 10.43], [9.62, 2.0, 7.6], [12.44, 2.52, 6.39], [14.48, 1.82, 9.38], [3.02, 14.15, 3.76], [14.04, 10.04, 10.74], [1.63, 10.53, 2.99], [14.48, 10.81, 6.5], [8.36, 0.84, 9.51], [8.22, 0.88, 1.19], [5.49, 1.18, 4.06], [0.7, 1.49, 12.81], [6.49, 4.22, 5.32], [11.7, 0.97, 12.73], [3.47, 12.34, 5.52]], "Sb": [[13.76, 5.93, 12.99], [14.21, 2.45, 3.35], [10.93, 11.84, 5.1], [5.53, 12.95, 8.65], [7.14, 6.8, 8.14], [7.79, 6.82, 1.5], [1.78, 6.51, 10.46], [6.82, 3.61, 13.15], [2.97, 9.24, 10.74], [10.01, 2.11, 3.68], [4.92, 7.61, 4.08], [1.86, 5.4, 1.59], [10.43, 8.61, 9.51], [8.97, 10.62, 0.36]], "Se": [[10.39, 6.84, 1.88], [7.35, 6.42, 4.29], [11.61, 3.14, 8.52], [4.82, 7.93, 7.58], [9.05, 13.41, 10.23], [5.13, 14.16, 2.57], [12.75, 11.43, 2.55], [3.27, 1.49, 4.88], [6.84, 0.44, 5.9], [10.94, 0.64, 6.06], [14.68, 2.02, 6.02], [4.48, 3.4, 11.95], [9.12, 12.58, 6.95], [3.17, 13.41, 7.63], [6.45, 3.08, 3.1], [0.65, 8.66, 1.97], [10.71, 6.7, 7.7], [8.86, 3.85, 6.31], [11.9, 10.2, 7.97], [13.82, 2.82, 11.56], [6.74, 6.19, 10.67], [1.36, 6.61, 7.88], [14.76, 13.14, 5.57], [2.9, 3.14, 0.91]], "Te": [[4.37, 6.88, 1.37], [7.22, 9.48, 2.23], [9.92, 9.27, 4.62], [13.51, 4.51, 0.79], [7.9, 9.47, 8.52], [12.98, 8.45, 14.11], [11.79, 11.12, 11.68], [1.8, 6.47, 13.72], [8.59, 8.32, 13.43], [13.01, 14.22, 9.0], [12.21, 0.64, 2.56], [0.84, 11.24, 8.98], [11.95, 4.15, 4.35], [5.8, 0.82, 9.61], [4.55, 3.87, 8.23], [4.85, 8.6, 12.83], [6.03, 1.26, 14.4], [3.7, 11.2, 1.64], [13.81, 14.34, 13.72], [4.51, 12.24, 11.17], [2.24, 9.95, 5.53], [13.66, 7.52, 10.24], [9.28, 3.42, 1.07], [8.93, 2.48, 11.46], [9.97, 14.28, 14.34], [6.83, 12.09, 14.01], [1.01, 14.42, 2.05], [3.33, 5.41, 4.67], [13.85, 7.84, 5.12], [5.81, 11.21, 5.37], [1.12, 10.31, 12.61], [9.22, 13.07, 3.14], [1.89, 0.45, 10.55], [10.74, 5.11, 12.71]]}}, "density": {"method": "The volume that VASP's r²SCAN+rVV10 gave after the learned potential's quench.", "known_error": "It was about 4% under the measured density in 32 chalcogenide glasses and films.", "g_per_cm3": 5.12}, "thermal_conductivity": {"method": "Calculated by the harmonic theory of Allen and Feldman, in r²SCAN+rVV10 without spin, by our plane-wave PAW DFT code. That relaxed the cell's atoms again at its volume, to 0.003 eV/Å, and found its force constants by perturbation theory, at 300 eV and Γ. They were interpolated to 4×4×4 wavevectors. The long-ranged forces of the Born charges are left out in this cell, where the filled and empty levels at that k-point, which may be a defect's, lie within 0.5 eV, and the levels there are smeared by 0.05 eV. A mode's diffusivity sums its couplings to the others by the heat flux, and we gave that sum's delta function a Gaussian's standard deviation of 0.32 meV, which is four spacings of the lower half of the modes. The modes have Bose–Einstein statistics, and the structure is frozen at every temperature. Anharmonicity, the long free paths of sound waves, any electrons' heat and a film's interfaces are left out.", "known_error": "It usually reads low, and it failed its check on changes. For about 35 chalcogenide glasses and films at room temperature, it gave a median of about 0.75 of the measured value, and 0.6 to 1.15 for eight in ten. Most bulk selenides read about 0.7, as did Ge₂Sb₂Te₅, the best-measured film, while one laboratory's films and two Te-rich glasses mostly read high. It followed the changes among bulk Ge–Ga–Se glasses, but among like tellurides it did worse than assuming none. Other temperatures are unchecked, and many such glasses soften or crystallise below 600 K.", "cautions": ["Some of these results are doubtful; see the notes after them."], "at_300_k_w_per_m_k": 0.138, "along_x_y_and_z_at_300_k_w_per_m_k": [0.149, 0.125, 0.139], "by_temperature_w_per_m_k": {"100 K": 0.129, "150 K": 0.134, "200 K": 0.136, "250 K": 0.137, "300 K": 0.138, "400 K": 0.138, "500 K": 0.138, "600 K": 0.139}, "notes_on_the_results": {"cautions": ["In this cell, some interpolated modes away from Γ are imaginary, and are left out."]}}, "run_times": ["r²SCAN+rVV10 relaxation, perturbation theory and Allen–Feldman sums in our DFT code (100 atoms): 1,147 s on 16 vCPUs (AMD EPYC)."]}